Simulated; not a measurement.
{"formula": "Ba2TmNbO6", "space_group": "Fm-3m", "property": "point defect", "of": {"defect": "Zr on Tm's site"}, "method": {"name": "HSE06 supercell at one k-point, with the atoms held where r²SCAN left them after a search in PBEsol, and corrected for its size", "program": "VASP 6.6.1, with our DFT code for the band gap and the permittivities, and pydefect 0.10.1 for the correction"}, "notes": ["Charges from +1 to −1 were calculated, in a supercell of 60 atoms whose images lie 10.3 Å apart. There, at one mean-value k-point, away from Γ, VASP relaxed nine defect structures with PBEsol, and then, with r²SCAN, the best at each charge that the defect held. A relaxation stops, often at its first step in the second functional, once it is predicted to gain under 4 meV more in the first or 8 meV in the second, and that gain is counted. One that runs out of steps may have up to 50 meV left. The size correction (after Kumagai and Oba) uses a static permittivity of 45.", "Only the nearest neighbours are listed, so longer bonds may be left out.", "In such a compound of Nb, HSE06's gap may be too wide as well as too narrow, and the levels' depths err with it.", "The remaining notes are on the crystal's structure and ground state.", "Tm is calculated as trivalent, with its 4f electrons held in the core, so their moment and levels are left out. Its PAW file is pslibrary's, regenerated with an added f projector that was set by agreement with VASP.", "Tm's empty 4f level may really lie below the conduction band, and narrow the gap.", "The gap in r²SCAN is usually too narrow, unless a real 4f level lies inside it."], "caution": "Some of these results are doubtful; see the notes after them.", "structure": {"cell": {"a": 8.396}, "sites": [["Ba", "8c", 0.25, 0.25, 0.25], ["Tm", "4a", 0, 0, 0], ["Nb", "4b", 0.5, 0.5, 0.5], ["O", "24e", 0.2622, 0, 0]], "relaxed_in": "r²SCAN", "starting_structure": "a calculated one from the Materials Project"}, "values": {"host_band_gap_eV": 4.5, "stable_charges": null, "transition_levels": [{"charges": "+1/0", "above_valence_band_eV": null, "below_conduction_band_eV": null}]}, "ground_state": {"method": "r²SCAN", "program": "our DFT code", "energy_above_hull_meV_per_atom": 0, "magnetic_order_without_4f_moments": "none"}, "notes_on_the_results": {"notes": ["VASP then ran HSE06 on two of the defect's structures and on the perfect cell, with the atoms held. Those are the states that were stable in r²SCAN or might become so, with any other spin that lay lowest in PBEsol but that neither of the two could hold, and the hybrid hasn't tested any other charge. The valence-band top is the perfect cell's highest level, moved by r²SCAN's step from its k-point to the true top, and the gap of 4.5 eV is HSE06's by our DFT code. The 4f electrons of Tm are held in the core, so any band edge, level or trapping that they would bring is left out.", "The study in r²SCAN has these doubts. An electron traps itself beside it by 0.29 eV, and in the perfect crystal by 0.18 eV, so the defect hardly binds it, and the energy and levels at a charge of 0 aren't counted. The hybrid ran only on its structures, so a level beside a charge of 0 isn't settled here either.", "A carrier is widely spread in the hybrid. In so small a cell its exchange with itself and the size correction then make its level too deep, so that isn't settled.", "As the Fermi level rises through the gap, the defect's charge seems to go from +1 to 0. (+1/0) isn't settled, and came out 4.34 eV above the valence-band top and 0.16 eV below the conduction-band bottom. No negative state was found to be stable in the gap (but no starting structure put a second electron into the first one's distortion).", "Counting from the valence-band top, the study from r²SCAN's energies, in the same gap, has (+1/0) at 4.20 eV. That study's energy at a charge of 0 isn't plain r²SCAN's, whose self-interaction tends to spread a carrier. The trapped electron's energy is taken from its orbital, as calculated in the same structure without that carrier. Not all of that study's levels are settled.", "At a charge of +1, it has 6 O at 2.11 Å, where Tm had 6 O at 2.20 Å. At a charge of 0, with one unpaired electron and 76% of the atoms' spin on one Nb, it has 6 O at 2.05 to 2.12 Å, where Tm had 6 O at 2.20 Å.", "At a charge of 0 a carrier has a wide orbital, which in so small a cell gains up to 0.15 eV too much by exchange with itself, so it may be bound that much less.", "Where Zr has a partly filled d or f shell, its levels are less sure, since its structures and spins come from semilocal functionals, and a hybrid too can misplace such a shell. At a charge of −1 the extra electrons spread widely from each of the search's usual starting structures that settled in PBEsol, whose conduction band lies too low. So three distorted starting structures were relaxed again at a k-point where that band lies 0.10 eV higher. None gave a settled structure with those electrons localised in the gap. A DX centre isn't ruled out.", "Another form of this crystal is 1 meV per atom lower, so this one may be unstable to a distortion that this supercell can't hold."], "on_the_method": {"known_error": "Twenty donors' levels were 0.13 eV from measured ones on average, but the eight deeper than 0.1 eV were 0.3 off and the worst 1.2."}}, "run_times": {"this_property": ["Our DFT code, r²SCAN single point (10 atoms, 4×4×4 k-mesh): 6 s on 4 vCPUs (AMD EPYC).", "Our DFT code, HSE06 single point (10 atoms, 4×4×4 k-mesh): 11 s on 16 vCPUs (AMD EPYC).", "Our DFT code, r²SCAN single point with band energies (10 atoms, 5×5×5 k-mesh, bands at 4 k-points): 5 s on 4 vCPUs (AMD EPYC).", "Our DFT code, r²SCAN DFPT Γ-point phonons, permittivity and Born charges with their ground state (10 atoms, 4×4×4 k-mesh, 4×4×4 k-mesh for the field's response in a reduced basis, 8×8×8 k-mesh for the sum of the electric susceptibility): 3.4 min on 4 vCPUs (AMD EPYC).", "pydefect, finite-size charge corrections, 12 runs: 2 to 3 s each on 4 vCPUs (AMD EPYC), summing to 32 s.", "Its runs, timed or not, include those on the perfect crystal, and the semilocal search for the defect's structures."]}}